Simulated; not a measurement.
{"formula": "Mg4Pd3As", "space_group": "R-3m", "property": "optical response and colour of a metal", "method": {"name": "r²SCAN", "program": "dft", "known_error": "In our tests on 21 metals, its reflectance near 633 nm missed the measured one by 4 percentage points in the median, but by 19 to 28 in copper, TiN and AuAl₂, and in an earlier test by 38 in VN."}, "notes": ["The spectrum is that of independent particles, without local fields or spin–orbit coupling. The free electrons' damping isn't calculated, but taken as 0.1 eV. The transitions between bands are smeared by 0.1 eV, and their lifetimes, which would smooth peaks and dips, are left out.", "A reflectance is a flat surface's at normal incidence, and the colour is that of its mirror reflection in daylight. They and ε are means over polarisations. The film is free-standing and has that mean ε, and the sunlight is AM1.5G. The sphere is far smaller than the wavelength, and a value for a range is a mean over photon energy.", "The lowest plasmon is taken as the first energy at which ε₁ rises through zero with an ε₂ under 2, or under 5 if that zero is sharp. The strongest peak of energy loss can lie far higher. Over 8 eV ε₁ often grazes zero, so the plasmon can be many eV wide, and another zero could have counted. Its energy hasn't been tested against measurement."], "structure": {"cell": {"a": 4.476, "c": 22.887}, "sites": [["Mg", "6c", 0, 0, 0.1199], ["Mg", "6c", 0, 0, 0.3727], ["Pd", "3a", 0, 0, 0], ["Pd", "6c", 0, 0, 0.2552], ["As", "3b", 0, 0, 0.5]], "relaxed_in": "r²SCAN", "starting_structure": "a calculated one from the Alexandria database"}, "values": {"unscreened_plasma_energy_of_free_electrons_eV": 5.53, "polarisation_of_plasmon_and_onset": "none, as they are those of the mean ε", "lowest_plasmon_eV": 13.6, "interband_onset_eV": null, "reflectance_percent": {"450 nm": 58, "550 nm": 63, "633 nm": 65, "650 nm": 65}, "permittivity_at_633_nm": {"ε1": -10, "ε2": 19}, "interband_ε2": {"0.5 eV": 73, "0.75 eV": 41, "1 eV": 24, "1.25 eV": 18, "1.5 eV": 20, "2 eV": 18, "3 eV": 8.1, "5 eV": 5.0}, "plasmonic_quality_−ε1/ε2_at_633_nm": 0.53, "colour_CIELAB": {"L*": 84, "a*": -2, "b*": 4, "C*": 5}, "sunlight_absorbed_by_an_opaque_piece_percent": 33, "daylight_through_a_10_nm_film_percent": 26, "width_of_hyperbolic_range_eV": 0.0, "absorption_of_a_small_sphere_in_water_um2_per_um3": {"400 to 700 nm": 22, "700 to 1350 nm": 5.5}, "mean_interband_ε2_from_800_to_2500_nm": 31}, "ground_state": {"method": "r²SCAN", "program": "dft", "energy_above_hull_meV_per_atom": 112, "magnetic_order": "none"}, "notes_on_the_results": {"notes": ["With the transitions between bands, the lowest plasmon lies at 13.60 eV, where the mean ε₁ rises through zero and ε₂, with the free electrons' part, is 1.1.", "Up to 8 eV, the mean ε₂ of the transitions between bands has a local peak of 23 at 1.7 eV. It is already over 1 at 0.3 eV, the lowest energy that is looked at, so no onset is given. A clear window, in which it stays under 1 just above the plasmon, is looked for only where the plasmon lies under 5 eV.", "At 633 nm, depending on the polarisation, it reflects 62% across c and 70% along c, a contrast of 8 points.", "The absorption of a small sphere of it in water has no strong, clear peak between 0.5 and 5 eV, but rises to 101 μm² per μm³ by 5 eV. The sphere's plasmon needs ε₁ near −3.5 and a small ε₂."]}, "run_times": {"this_property": ["r²SCAN single point with independent-particle optics (8 atoms, 500 k-points, 111 bands, k·p interpolation between the k-points): 1.8 min on 4 vCPUs (Intel Xeon)."]}}